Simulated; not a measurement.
{"formula": "CsKNaSb", "space_group": "P-3m1", "property": "refractive index and optical absorption", "method": {"name": "r²SCAN+rVV10 by independent particles, moved to HSE06's gap, without excitons, local fields, phonons or spin–orbit coupling", "program": "dft", "known_error": "In our tests on 54 crystals with direct gaps over 1.2 eV, it missed the refractive index measured below the gap by 3% on average, while Abbe numbers were about a quarter too high, and absorption near the edge was often only half the measured."}, "notes": ["If p, d or f levels of Sb form a band edge, spin–orbit coupling mixes them, which can brighten a weak or forbidden transition, though not one that parity forbids, and can shrink the spread between polarisations.", "The onsets share the error of HSE06's gap. In our tests on 150 semiconductors to which it gave 1 to 4 eV, HSE06 missed the measured gap by 0.3 eV on average, and was up to about 1 eV too narrow in ionic ones.", "The remaining notes are on the crystal's structure and ground state.", "Without spin–orbit coupling, a narrow gap in r²SCAN+rVV10 of a compound of Sb, Te, Hg or Tl can be too wide as well as too narrow.", "With spin–orbit coupling a gap in r²SCAN+rVV10 is usually too narrow, so it needn't be nearer the real one than the gap without."], "caution": "Some of these results are doubtful; see the notes after them.", "structure": {"cell": {"a": 5.665, "c": 11.687}, "sites": [["Cs", "2d", "1/3", "2/3", 0.0915], ["K", "2d", "1/3", "2/3", 0.4187], ["Na", "2c", 0, 0, 0.279], ["Sb", "2d", "1/3", "2/3", 0.7304]], "relaxed_in": "r²SCAN+rVV10", "starting_structure": "a calculated one from the Open Quantum Materials Database"}, "values": {"refractive_index_at_long_wavelengths": 2.57, "electronic_permittivity": 6.59, "refractive_index_at_589_nm": 3.14, "refractive_index_at_589_nm_by_polarisation": {"across c": 3.15, "along c": 3.14}, "birefringence_at_long_wavelengths": 0.058, "birefringence_at_589_nm": 0.003, "abbe_number": null, "onset_of_direct_absorption_at_1_per_μm_eV": 1.27, "onset_above_band_gap_eV": 0.23, "onset_of_direct_absorption_at_10_per_μm_eV": 1.93, "direct_absorption_at_589_nm_per_μm": 26, "efficiency_of_an_ideal_solar_cell_0.5_μm_thick_by_direct_absorption_percent": 25.1}, "ground_state": {"method": "r²SCAN+rVV10", "program": "dft", "energy_above_hull_meV_per_atom": 11, "magnetic_order": "none"}, "notes_on_the_results": {"notes": ["Every transition is moved up by 0.19 eV, which makes the least direct gap 1.04 eV, as in HSE06. That is also its band gap.", "The transition across r²SCAN+rVV10's least direct gap, at Γ, is forbidden or nearly so: its Kane energy 2|p|²/m is under 0.01 eV. The first transition at that point whose mean Kane energy is 1 eV or more lies 0.20 eV higher.", "Some polarisation reaches 1 per μm at 1.25 eV, and at 1.45 eV all of them do, a spread of 0.20 eV. By axis, it is first reached at 1.25 eV across c and 1.45 eV along c.", "Up to 8 eV, the mean ε₂, smoothed by 0.1 eV, has 5 peaks, of which the lowest in energy and the most prominent are 7.0 at 2.1 eV, 7.3 at 2.6 eV, 8.3 at 3.5 eV and 8.3 at 4.1 eV.", "Light of 589 nm lies above the direct gap, so the index there is the real part of a complex one, which we haven't tested and which can change fast with the wavelength. The mean index doesn't rise from 656 nm to 486, where it is 3.39 and 2.97, so it has no Abbe number.", "Sunlight (AM1.5G) offers 46.1 mA/cm² above the band gap of 1.04 eV, of which a film 500 nm thick on a mirror, with no reflection at its front, absorbs 36.7. With only the radiative loss of a perfect absorber with that gap, a film's efficiency would be 25.1%.", "Spin–orbit coupling, which is left out, narrows the least direct gap by 0.18 eV, and may move the onsets by as much."]}, "run_times": {"this_property": ["HSE06 single point with band energies (8 atoms, 75 k-points, bands at 6 k-points): 24 s on 16 vCPUs (AMD EPYC).", "r²SCAN+rVV10 single point with independent-particle optics (8 atoms, 144 k-points, 97 bands, k·p interpolation between the k-points): 45 s on 4 vCPUs (AMD EPYC).", "r²SCAN+rVV10 single point with independent-particle optics (8 atoms, 144 k-points, 1 k-point for the optics, 15 empty bands): 27 s on 4 vCPUs (AMD EPYC).", "Together these used 11 vCPU-minutes."]}}